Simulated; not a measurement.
{"formula": "Ba2Mg4In3Sn", "space_group": "P-4m2", "property": "orbital make-up of the electronic states", "method": {"name": "r²SCAN, with Löwdin's projections of the states", "program": "our DFT code", "known_error": "In our tests on 61 crystals, our DFT code and VASP agreed within 0.05 eV on a centre and 1 point on a share nine times in ten, but another choice of orbitals often changes a share by 10 to 60% of itself, and typically moves a centre by 0.1 eV, or by 0.3 for an early metal's d and 0.7 for a metal's p."}, "notes": ["Our DFT code projects the states on free atoms' orbitals, made orthogonal by Löwdin's method, and our own script averages over energy, so counts and shares are approximate.", "A shell's centre is the mean energy of the middle 80% of its filled states, over all its element's atoms, and its marks are the means around their 10% and 90% points. Its count includes its share of the bonds, so a formally empty shell has one too.", "Energies are from the Fermi level, and states are counted down to −17 eV. A shell may have gaps between its marks, so its centre is a mean and needn't be a level. Weight in a distant band can pull a mark far out, and the centre too.", "Densities of states are of both spins, and are converged to about 5%, except beside narrow peaks and in dips. Those at the Fermi level are averaged over about 0.1 eV, so beside a steep edge they take in its tail.", "The rest of the states lies in shells that aren't named, such as most elements' outer s, or in no orbital, as between the atoms. Most metals' empty p shells aren't projected on, so their neighbours' counts and shares take in part of that weight.", "The empty d shell of Ba is projected on for the shares, and not for the counts.", "The d shell of Ba is wide enough to take in part of the neighbours' states, so its weight at the Fermi level can be too high.", "These states are calculated without spin–orbit coupling, which would split Ba 5p, In 5p and Sn 5p."], "values": {"filled_shells": {"Ba 5p": {"electrons_per_atom": 6.0, "centre_eV": -13.77, "lower_mark_eV": -13.8, "upper_mark_eV": -13.7}, "In 5s": {"electrons_per_atom": 1.6, "centre_eV": -5.26, "lower_mark_eV": -6.6, "upper_mark_eV": -2.1}, "In 5p": {"electrons_per_atom": 3.3, "centre_eV": -1.43, "lower_mark_eV": -4.1, "upper_mark_eV": -0.3}, "Sn 5s": {"electrons_per_atom": 1.7, "centre_eV": -7.03, "lower_mark_eV": -8.4, "upper_mark_eV": -3.0}, "Sn 5p": {"electrons_per_atom": 3.6, "centre_eV": -1.99, "lower_mark_eV": -4.9, "upper_mark_eV": -0.5}}, "states_at_the_fermi_level_per_eV_per_atom": 0.53, "mean_states_per_eV_per_atom_in_ranges_from_the_fermi_level": {"−1.5 to 0 eV": 0.59, "−0.3 to 0 eV": 0.62, "0 to 0.3 eV": 0.45, "0 to 1.5 eV": 0.29}, "shares_at_the_fermi_level_percent": {"In 5p": 49, "Ba 5d": 24, "Sn 5p": 13, "In 5s": 4, "Sn 5s": 1, "the rest": 9}, "states_at_the_fermi_level_per_eV_per_atom_of_its_element": {"Ba 5d": 0.64, "In 5s": 0.067, "In 5p": 0.86, "Sn 5s": 0.049, "Sn 5p": 0.71}}, "structure": {"cell": {"a": 4.92, "c": 12.303}, "sites": [["Ba", "2g", 0, 0.5, 0.2521], ["Mg", "1a", 0, 0, 0], ["Mg", "1b", 0.5, 0.5, 0], ["Mg", "2g", 0, 0.5, 0.6339], ["In", "1c", 0.5, 0.5, 0.5], ["In", "2g", 0, 0.5, 0.8672], ["Sn", "1d", 0, 0, 0.5]], "relaxed_in": "r²SCAN", "starting_structure": "a calculated one from the Alexandria database"}, "ground_state": {"method": "r²SCAN", "program": "our DFT code", "energy_above_hull_meV_per_atom": 65, "magnetic_order": "none"}, "notes_on_the_results": {"notes": ["Within 1.5 eV of the Fermi level the density of states, per eV and atom and averaged over about 0.1 eV, is highest (0.79) at −0.55 eV. It stays above half of that from −1.43 to +0.38 eV. Within 1.5 eV of the Fermi level it is lowest (0.16) at +0.70 eV."]}, "run_times": {"this_property": ["Our DFT code, r²SCAN single point with density of states, 2 runs (10 atoms, 147 k-points, 1,176-point k-mesh for the density of states): 36 to 41 s each on 16 vCPUs (AMD EPYC).", "Of these, the runs added for the analysis of the shells (methods run: r²SCAN) used 9.6 vCPU-minutes.", "Of these, the runs added for the analysis of the Fermi level (methods run: r²SCAN) used 11 vCPU-minutes.", "A calculation may also rest on runs that weren't added for it."]}}